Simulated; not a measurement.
{"material": "amorphous SiO₂/largely crystalline HfO₂ with an oxide layer of 50% Ca and 50% Na", "family": "dipole layers between amorphous silica and largely crystalline hafnia", "design": {"dopant": "Na", "codopant": "Ca", "share": 50}, "added_cations_1e14_per_cm2": {"Ca": 3.63, "Na": 3.63}, "method": "Learned potentials made this structure. NEP89 quenched the two films, and PET-MAD relaxed them, and then, with every mass set to 25 u, melted the middle of the stack at 5000 K, held it at 3200 K for 4.5 ps, cooled it to 1400 K in 9 ps and then to 100 K, and relaxed it. r²SCAN at 500 eV (PAW, Γ point, dipole correction) then relaxed it for up to 12 steps, towards 0.12 eV/Å. Atoms tagged 0 stayed where the potentials put them, and those tagged 2 moved as one body. The undoped stacks' and crystalline oxides' values were calculated beforehand in the DFT code, with the same PAW files. A threshold shift is the vacuum step of a blank, which is the same stack with a layer of HfO₂, less this stack's.", "check_against_measurements": "This method missed its check: for six elements, differences between mean shifts were 0.32 V off, where 0.25 was allowed and predicting no change gives 0.44. That supports a large change's direction, and not its size. The other quantities are unchecked. No measured shift was compared for Ca. No measured shift was compared for Na.", "limits": "There is no silicon channel, gate metal or fixed charge, and the layer was put at the interface by hand. The potentials have no explicit long-range electrostatics. PET-MAD's energies favour large dipoles more than r²SCAN's do, so it probably exaggerates differences between layers. The slab's free faces can set its gap. The melt's height is fixed by an assumed volume for each oxide, which the added thickness mostly repeats.", "note": "This is one small glass. Its step scatters from glass to glass by 0.6 to 1.2 V, depending on the layer, so only the mean of many is a prediction. A state's shares are as the DFT code divides it among the atoms, and another division would give other shares.", "zero_of_the_shifts": "The blank only adds HfO₂ to HfO₂, which should shift nothing, yet its vacuum step lies 0.26 ± 0.05 V from that of the stack with no layer, for an unknown cause. So the zero of these shifts is unsure by about that much, and those from the blank were mostly more negative than the measured ones.", "threshold_shift_of_all_cells_V": {"mean": -1.185, "standard_error": 0.087, "cells": 128, "mean_from_the_stack_with_no_layer": -0.92}, "r2SCAN": {"vacuum_step_hafnia_less_silica_eV": -1.069, "slab_gap_eV": 4.01, "highest_filled_state_shares": {"O": 0.93, "Si": 0.06, "Hf": 0.0, "Na": 0.01, "Ca": 0.0}, "lowest_empty_state_shares": {"O": 0.39, "Si": 0.0, "Hf": 0.61, "Na": 0.0, "Ca": 0.0}, "threshold_shift_V": -0.226, "largest_force_left_eV_per_angstrom": 0.105, "dopants": {"Ca": {"effective_coordination_number": 5.01, "oxygen_bond_angstrom": 2.4, "share_of_its_oxygens_on_Si": 0.67, "share_of_its_oxygens_on_Hf": 0.5}, "Na": {"effective_coordination_number": 3.92, "oxygen_bond_angstrom": 2.416, "share_of_its_oxygens_on_Si": 0.87, "share_of_its_oxygens_on_Hf": 0.2}}, "Si_O_Si_bridges": 42, "oxygens_on_one_Si": 12, "O_O_bonds": 0}, "structure_from_the_learned_potentials": {"cell_angstrom": [10.5, 10.5, 28.0], "elements": "O O Si O O O O Si O O O Si O O O Si O Si Si O O O O O O O Si O Si Si O O O Si O O Si O Si O Si O O O O Si O O Si O Si O O O O Si O O Si O O Si Si O O Si Si O Si Si O O O O Hf O O O O O O O O O Hf Hf O Hf Hf O O Hf O Hf O O O Hf O Hf Hf O O O O O O Hf Hf O O O Hf Hf O O Hf O Hf O O Hf O O O Hf O O O O Hf Hf O Hf O O O Hf O O O O Hf Hf Na O Na Ca Na O Ca Ca O Ca O O Na O", "tags": "10001001100001100100101100100110101011111001100111110011100001001111001122121112221222121112211211212121222122111212121122221221111222112111212111111111111111", "positions_angstrom": [[6.789, 9.855, 9.117], [10.329, 9.98, 5.294], [3.38, 1.358, 5.997], [6.757, 5.049, 8.191], [0.332, 8.691, 12.302], [6.169, 8.656, 5.493], [4.841, 9.188, 7.676], [6.004, 0.814, 12.47], [6.568, 3.872, 10.696], [3.032, 5.545, 5.068], [8.821, 7.913, 5.37], [7.364, 7.682, 6.037], [7.902, 3.769, 6.222], [7.166, 7.574, 10.335], [3.097, 2.224, 10.386], [0.332, 0.782, 6.112], [10.494, 8.426, 7.402], [4.036, 2.118, 9.041], [10.331, 9.633, 8.491], [9.469, 2.91, 8.218], [0.152, 2.857, 10.678], [4.723, 3.605, 8.818], [5.112, 5.948, 10.059], [4.85, 0.79, 9.472], [10.488, 4.592, 6.514], [1.016, 7.548, 5.103], [10.004, 3.866, 9.51], [3.54, 8.05, 5.731], [9.413, 3.357, 6.657], [5.556, 7.347, 10.814], [9.927, 0.589, 11.793], [0.295, 0.471, 7.716], [3.197, 2.442, 12.994], [10.304, 8.426, 5.772], [4.73, 8.628, 10.182], [1.853, 0.997, 5.676], [0.657, 9.978, 11.424], [8.683, 6.836, 14.062], [3.177, 1.375, 11.829], [6.984, 1.172, 11.182], [0.903, 3.702, 14.448], [9.912, 2.078, 5.79], [6.963, 6.157, 5.733], [9.036, 4.908, 10.123], [0.923, 4.59, 8.994], [3.625, 4.202, 5.835], [1.872, 6.428, 7.234], [1.988, 0.281, 11.93], [7.636, 8.506, 9.075], [4.492, 0.397, 12.087], [5.829, 4.63, 9.445], [0.836, 9.756, 9.809], [3.558, 1.579, 7.604], [3.666, 2.724, 5.145], [6.594, 10.266, 13.485], [5.198, 9.772, 9.123], [6.811, 8.338, 15.421], [4.324, 0.111, 5.53], [2.386, 6.914, 5.75], [5.187, 4.408, 6.202], [7.48, 7.823, 7.636], [8.32, 7.704, 15.341], [4.714, 9.126, 6.074], [2.556, 3.998, 7.058], [5.448, 7.268, 12.376], [10.046, 2.203, 12.033], [7.113, 2.728, 11.675], [6.043, 2.457, 12.925], [6.7, 4.818, 6.579], [1.29, 4.928, 7.47], [8.593, 2.942, 12.279], [9.065, 9.148, 9.349], [6.405, 5.723, 22.867], [1.155, 8.477, 21.106], [2.712, 3.273, 17.597], [1.147, 5.749, 20.915], [8.103, 4.694, 17.246], [8.52, 2.176, 17.761], [6.353, 2.553, 15.762], [4.659, 8.479, 21.095], [4.658, 0.504, 20.91], [6.405, 0.473, 22.862], [1.197, 4.742, 17.336], [2.903, 5.724, 22.861], [9.908, 9.597, 21.404], [8.153, 1.76, 22.5], [2.911, 4.605, 19.253], [8.154, 7.009, 22.497], [1.314, 0.633, 18.851], [3.697, 1.593, 16.858], [0.493, 2.503, 13.314], [4.655, 1.762, 22.493], [4.654, 3.227, 21.104], [4.506, 0.679, 18.665], [6.419, 4.622, 19.263], [9.905, 8.162, 22.932], [9.87, 4.639, 19.229], [7.952, 0.606, 18.849], [6.403, 8.164, 22.919], [4.648, 5.858, 18.708], [4.655, 7.014, 22.488], [8.377, 7.241, 16.975], [6.403, 2.914, 22.928], [6.194, 1.796, 18.733], [1.151, 3.225, 21.104], [9.902, 5.72, 22.867], [8.161, 8.474, 21.106], [10.018, 8.702, 17.483], [9.9, 4.344, 21.397], [9.902, 2.912, 22.924], [4.76, 9.737, 17.241], [0.822, 2.194, 17.726], [8.196, 6.001, 18.799], [2.901, 4.345, 21.397], [2.961, 7.092, 18.89], [2.908, 8.163, 22.918], [2.995, 8.478, 17.214], [9.908, 0.471, 22.876], [9.905, 3.633, 17.324], [4.681, 7.2, 17.067], [2.902, 2.913, 22.924], [2.908, 9.596, 21.393], [8.16, 0.498, 20.919], [4.656, 5.749, 20.911], [9.897, 7.257, 19.0], [1.153, 1.76, 22.496], [2.909, 0.472, 22.861], [1.194, 10.001, 17.165], [2.905, 9.798, 19.143], [6.456, 7.093, 18.903], [6.581, 3.339, 17.469], [6.405, 4.345, 21.398], [8.151, 3.22, 21.104], [1.152, 7.011, 22.496], [9.926, 10.143, 19.174], [2.922, 1.915, 19.193], [8.152, 5.748, 20.915], [1.192, 6.108, 18.79], [4.613, 4.275, 17.282], [6.345, 9.81, 19.266], [1.15, 0.502, 20.915], [2.968, 8.928, 15.252], [6.411, 9.596, 21.393], [6.341, 8.503, 17.478], [7.572, 0.682, 15.377], [10.063, 3.669, 15.376], [2.027, 4.185, 11.593], [2.134, 0.638, 15.343], [8.312, 5.803, 11.994], [1.204, 5.084, 13.695], [5.004, 8.606, 14.061], [0.547, 7.28, 14.074], [8.065, 9.815, 17.358], [4.484, 3.061, 14.742], [1.135, 7.452, 17.126], [9.614, 8.755, 15.441], [8.473, 9.177, 12.434], [2.152, 3.114, 15.389]]}, "structure_after_r2SCAN": {"cell_angstrom": [10.5, 10.5, 28.0], "elements": "O O Si O O O O Si O O O Si O O O Si O Si Si O O O O O O O Si O Si Si O O O Si O O Si O Si O Si O O O O Si O O Si O Si O O O O Si O O Si O O Si Si O O Si Si O Si Si O O O O Hf O O O O O O O O O Hf Hf O Hf Hf O O Hf O Hf O O O Hf O Hf Hf O O O O O O Hf Hf O O O Hf Hf O O Hf O Hf O O Hf O O O Hf O O O O Hf Hf O Hf O O O Hf O O O O Hf Hf Na O Na Ca Na O Ca Ca O Ca O O Na O", "tags": "10001001100001100100101100100110101011111001100111110011100001001111001122121112221222121112211211212121222122111212121122221221111222112111212111111111111111", "positions_angstrom": [[6.798, 9.866, 9.102], [10.329, 9.98, 5.294], [3.38, 1.358, 5.997], [6.757, 5.049, 8.191], [0.306, 8.679, 12.182], [6.169, 8.656, 5.493], [4.841, 9.188, 7.676], [6.053, 0.874, 12.202], [6.536, 4.069, 10.709], [3.032, 5.545, 5.068], [8.821, 7.913, 5.37], [7.364, 7.682, 6.037], [7.902, 3.769, 6.222], [7.096, 7.59, 10.322], [3.107, 2.245, 10.383], [0.332, 0.782, 6.112], [10.494, 8.426, 7.402], [4.044, 2.128, 9.03], [10.331, 9.633, 8.491], [9.469, 2.91, 8.218], [0.173, 2.838, 10.604], [4.723, 3.605, 8.818], [5.005, 6.018, 9.942], [4.864, 0.808, 9.432], [10.488, 4.592, 6.514], [1.016, 7.548, 5.103], [9.999, 3.864, 9.483], [3.54, 8.05, 5.731], [9.413, 3.357, 6.657], [5.488, 7.361, 10.778], [9.939, 0.599, 11.73], [0.295, 0.471, 7.716], [3.157, 2.265, 13.054], [10.304, 8.426, 5.772], [4.702, 8.678, 10.169], [1.853, 0.997, 5.676], [0.653, 9.977, 11.363], [8.648, 7.124, 13.874], [3.178, 1.336, 11.778], [6.983, 1.367, 10.914], [0.708, 4.034, 14.098], [9.912, 2.078, 5.79], [6.963, 6.157, 5.733], [9.05, 4.9, 10.126], [0.924, 4.602, 8.992], [3.625, 4.202, 5.835], [1.872, 6.428, 7.234], [1.991, 0.253, 11.887], [7.625, 8.502, 9.079], [4.522, 0.396, 11.946], [5.779, 4.699, 9.418], [0.869, 9.759, 9.762], [3.558, 1.579, 7.604], [3.666, 2.724, 5.145], [6.719, 10.315, 13.139], [5.205, 9.789, 9.106], [6.572, 8.572, 15.066], [4.324, 0.111, 5.53], [2.386, 6.914, 5.75], [5.187, 4.408, 6.202], [7.48, 7.823, 7.636], [8.136, 8.103, 15.001], [4.714, 9.126, 6.074], [2.556, 3.998, 7.058], [5.254, 7.252, 12.321], [10.035, 2.208, 11.944], [7.118, 2.862, 11.565], [6.028, 2.477, 12.761], [6.7, 4.818, 6.579], [1.29, 4.928, 7.47], [8.598, 2.962, 12.211], [9.07, 9.128, 9.359], [6.142, 6.27, 22.424], [0.892, 9.024, 20.663], [2.482, 3.791, 17.17], [0.884, 6.296, 20.472], [7.882, 5.232, 16.822], [8.31, 2.73, 17.457], [6.276, 3.001, 15.428], [4.396, 9.026, 20.652], [4.394, 1.051, 20.466], [6.142, 1.02, 22.419], [0.944, 5.282, 16.881], [2.64, 6.272, 22.418], [9.645, 10.144, 20.961], [7.89, 2.307, 22.056], [2.654, 5.138, 18.805], [7.891, 7.556, 22.054], [1.07, 1.159, 18.402], [3.521, 2.121, 16.428], [0.455, 2.567, 13.238], [4.392, 2.309, 22.05], [4.391, 3.775, 20.661], [4.263, 1.186, 18.202], [6.174, 5.163, 18.839], [9.642, 8.709, 22.488], [9.64, 5.188, 18.794], [7.684, 1.113, 18.409], [6.14, 8.711, 22.475], [4.401, 6.367, 18.262], [4.392, 7.561, 22.045], [8.241, 7.748, 16.641], [6.14, 3.461, 22.485], [5.946, 2.306, 18.33], [0.888, 3.772, 20.66], [9.639, 6.267, 22.424], [7.898, 9.021, 20.663], [9.768, 9.249, 17.074], [9.637, 4.891, 20.954], [9.638, 3.459, 22.481], [4.485, 10.232, 16.749], [0.585, 2.735, 17.31], [7.968, 6.544, 18.378], [2.638, 4.892, 20.954], [2.69, 7.617, 18.443], [2.645, 8.71, 22.475], [2.727, 8.973, 16.797], [9.645, 1.018, 22.432], [9.67, 4.161, 16.911], [4.411, 7.689, 16.643], [2.639, 3.46, 22.48], [2.645, 10.143, 20.95], [7.897, 1.045, 20.476], [4.393, 6.296, 20.468], [9.68, 7.824, 18.629], [0.89, 2.307, 22.052], [2.646, 1.019, 22.417], [0.975, 10.517, 16.717], [2.658, 10.324, 18.704], [6.208, 7.614, 18.454], [6.39, 3.856, 17.105], [6.142, 4.892, 20.955], [7.888, 3.768, 20.661], [0.889, 7.558, 22.052], [9.669, 10.683, 18.722], [2.686, 2.427, 18.743], [7.889, 6.295, 20.472], [0.925, 6.632, 18.358], [4.408, 4.77, 16.861], [6.06, 10.326, 18.813], [0.887, 1.049, 20.472], [2.653, 9.213, 14.81], [6.148, 10.144, 20.95], [6.066, 9.01, 17.04], [7.572, 1.193, 14.882], [9.833, 4.084, 14.956], [1.946, 4.453, 11.17], [1.982, 1.111, 14.775], [9.073, 5.661, 12.219], [0.892, 5.299, 13.137], [4.77, 8.877, 13.717], [0.574, 7.628, 14.102], [7.784, 10.339, 16.902], [4.398, 3.426, 14.487], [0.848, 7.948, 16.656], [9.331, 9.272, 15.038], [8.471, 9.07, 12.238], [2.003, 3.683, 15.036]]}, "run_times": ["melt and quench of 2 cells with the learned potential PET-MAD, 64 runs (158 atoms): 2,185 to 5,118 s each on 4 vCPUs (AMD EPYC, Intel Xeon).", "r²SCAN relaxation, 128 runs (158 atoms): 114 to 1,376 s each on 16 vCPUs (AMD EPYC, Intel Xeon).", "HSE06 single point, 4 runs (158 atoms): 381 to 628 s each on 16 vCPUs (AMD EPYC)."]}